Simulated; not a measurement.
{"formula": "MgAu2Ga3", "space_group": "Immm", "property": "relaxed structure and formation energy", "method": {"name": "r²SCAN", "program": "our DFT code", "known_error": "On alloys and other crystals with few anions or none in our tests, it missed measured formation enthalpies by 0.05 eV per atom and volumes by 1.5% on average. Its competing phases and elements may have used any of our builds. Put on one zero, their energies agreed within 0.13 meV per atom in nine of ten, but about one magnetic run in fifty ended in another state."}, "notes": ["A learned potential took the relaxation's first steps, and DFT finished it. No distortion of lower symmetry was looked for, except any that an order of spins or orbitals brings, so the crystal may be unstable against one.", "The values with spin–orbit coupling rest on a further run, with no atom moved. All the others leave it out. In our tests on six compounds, our DFT code and VASP differed by 0.01 eV per atom on average in the coupling's effect on the formation energy.", "The hull is built from a list of measured and predicted phases of these elements, in the same method. Most of those were relaxed by a learned potential and then loosely by DFT, which in a few left the potential's cell as it was.", "In our tests the cohesive energies of 22 transition metals missed by 0.4 eV per atom on average, and a compound carries its elements' errors in proportion.", "The states at the Fermi level are averaged over about 0.1 eV.", "A label such as Au1 counts that element's sites, in the structure's order.", "The formation energy is relative to hcp Mg, fcc Au and α-Ga.", "Our list of phases has no other structure of this formula, so none was compared."], "values": {"formation_energy_eV_per_atom": -0.289, "energy_above_hull_meV_per_atom": 47, "cohesive_energy_eV_per_atom": 3.13, "band_gap_eV": 0.0, "states_at_fermi_level_per_eV_per_atom": 0.26, "unenhanced_sommerfeld_coefficient_mJ_per_K2_per_mol_of_atoms": 0.6, "density_g_per_cm3": 9.55, "volume_Å3_per_atom": 18.18, "magnetic_order": "none", "formation_energy_with_spin_orbit_eV_per_atom": -0.308, "band_gap_with_spin_orbit_eV": 0.0, "states_at_fermi_level_with_spin_orbit_per_eV_per_atom": 0.26, "dimensions_of_bonding": 3, "is_polar": false, "nearest_neighbours_Å": {"Ga–Ga": 2.41, "Au–Ga": 2.53, "Mg–Au": 2.89}, "neighbours": {"Mg": "6 Au (4 at 2.89 and 2 at 2.90 Å), 1 Mg at 3.09 Å and 8 Ga (2 at 3.14, 4 at 3.27 and 2 at 3.36 Å)", "Au1": "4 Ga (2 at 2.53 and 2 at 2.59 Å), 1 Au at 2.83 Å and 4 Mg at 2.89 Å", "Au2": "8 Ga (4 at 2.68, 2 at 2.78 and 2 at 3.13 Å) and 2 Mg at 2.90 Å", "Ga1": "5 Ga (1 at 2.41 and 4 at 3.14 Å), 4 Au (2 at 2.53 and 2 at 3.13 Å) and 2 Mg at 3.36 Å", "Ga2": "4 Au (1 at 2.59, 2 at 2.68 and 1 at 2.78 Å), 4 Ga (2 at 2.79 and 2 at 3.14 Å) and 3 Mg (1 at 3.14 and 2 at 3.27 Å)"}, "lowest_mixture_of_other_formulas": [{"formula": "AuGa2", "space_group": "Fm-3m", "share_of_atoms": 0.5, "formation_energy_eV_per_atom": -0.225, "structure_is_from": "the Materials Project"}, {"formula": "MgAuGa", "space_group": "P-62m", "share_of_atoms": 0.5, "formation_energy_eV_per_atom": -0.447, "structure_is_from": "the Materials Project"}], "energy_above_that_mixture_meV_per_atom": 47}, "structure": {"cell": {"a": 3.982, "b": 8.375, "c": 13.082}, "sites": [["Mg", "4i", 0, 0, 0.3818], ["Au", "4g", 0, 0.331, 0], ["Au", "4j", 0.5, 0, 0.2205], ["Ga", "4h", 0, 0.356, 0.5], ["Ga", "8l", 0, 0.2056, 0.181]], "relaxed_in": "r²SCAN", "before_relaxation": {"source": "a calculated one from the Alexandria database", "space_group": "Immm", "cell": {"a": 4.03, "b": 8.551, "c": 13.182}, "sites": [["Mg", "4i", 0, 0, 0.3813], ["Au", "4g", 0, 0.3341, 0], ["Au", "4j", 0.5, 0, 0.2218], ["Ga", "4h", 0, 0.3558, 0.5], ["Ga", "8l", 0, 0.2029, 0.1802]]}}, "notes_on_the_results": {"notes": ["No lower state came from starting with parallel spins."]}, "run_times": {"relaxation_and_ground_state": ["The learned potential PET-MAD, first guess at the structure, which DFT may not use (12 atoms): 15 s on 4 vCPUs (Intel Xeon).", "Our DFT code, r²SCAN single point, 5 runs (12 atoms): from 11 s (144 k-points, light settings) to 27 s (384 k-points) on 4 vCPUs (AMD EPYC), summing to 91 s.", "Our DFT code, r²SCAN relaxation, 2 runs (12 atoms, 6 steps): 14 s (225 k-points) and 19 s (384 k-points) on 16 vCPUs (AMD EPYC).", "Our DFT code, r²SCAN single point with band energies (12 atoms, 225 k-points, bands at 193 k-points): 18 s on 16 vCPUs (AMD EPYC).", "Our DFT code, r²SCAN single point with density of states (12 atoms, 128 k-points, 1,024-point k-mesh for the density of states): 12 s on 16 vCPUs (AMD EPYC).", "Our DFT code, r²SCAN+SOC single point with density of states (12 atoms, 128 k-points, 1,024-point k-mesh for the density of states): 47 s on 16 vCPUs (AMD EPYC).", "Together these used 36 vCPU-minutes."]}}